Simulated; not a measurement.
{"formula": "Ta2NbSb", "space_group": "P4_2/mmc", "property": "Mössbauer parameters", "of": {"nucleus": "121Sb"}, "method": {"name": "r²SCAN", "program": "dft", "known_error": "In our tests its isomer shifts missed 16 measured ones by 0.5 mm/s on average, and its quadrupole couplings missed 83 measured ones of various elements, three of them Sb's, by 10% in the median."}, "notes": ["The parameters are for atoms at rest. Velocities are for the γ ray of 37.13 keV. The coupling is eQVzz, for the ground level's tabulated quadrupole moment Q of −543 mb (Stone, IAEA, INDC(NDS)-0833, 2021).", "The isomer shift is against InSb, from the density at the nucleus by a straight line that is fitted to the measured shifts of 16 sites. In our tests that line put InSb itself at +0.47 mm/s, and not at zero. How well it ranks similar crystals hasn't been tested.", "Spin–orbit coupling is left out, which can move the gradients at and beside Ta and Sb. In our tests it moved some heavy elements' by next to nothing, and Bi's in Bi₂Se₃ by over half."], "values": {"sites": {"Sb": {"isomer_shift_mm_per_s": 3.64, "quadrupole_coupling_mm_per_s": -0.74, "Vzz_1e21_V_per_m2": 1.69, "asymmetry": 0.59, "Vzz_axis": "at right angles to c"}}}, "structure": {"cell": {"a": 5.283, "c": 5.253}, "sites": [["Ta", "4j", 0.2493, 0, 0], ["Nb", "2f", 0.5, 0.5, 0.25], ["Sb", "2c", 0, 0.5, 0]], "relaxed_in": "r²SCAN", "starting_structure": "a calculated one from the Open Quantum Materials Database"}, "ground_state": {"method": "r²SCAN", "program": "dft", "energy_above_hull_meV_per_atom": 1, "magnetic_order": "none"}, "notes_on_the_results": {"notes": ["By Löwdin's projections, Sb's valence shell holds 1.36 s and 3.50 p electrons, of which the p orbital along the axis of Vzz holds 1.16 electrons, and the two across it 1.17 each on average. These counts move charge from anions to cations, so they compare only between sites with like neighbours, and to about 0.03 electron. In our tests an imbalance of under 0.2 electron followed the gradient poorly. In a few test crystals an s electron was worth about −19 mm/s of shift, and a p electron +1."]}, "run_times": {"this_property": ["r²SCAN single point with electric field gradients (8 atoms, 2,662 k-points): 13 s on 16 vCPUs (AMD EPYC).", "r²SCAN single point with electric field gradients (8 atoms, 1,296 k-points): 21 s on 4 vCPUs (AMD EPYC).", "r²SCAN single point (8 atoms, 588 k-points): 17 s on 4 vCPUs (AMD EPYC).", "Together these used 6.0 vCPU-minutes."]}}